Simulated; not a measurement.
{"material": "Fm-3m NbC(100) on P6₃/mmc La(0001)", "family": "joints between two conductors", "design": {"substrate": "La", "film": "NbC", "fit": 1}, "method": "One abrupt interface between two stoichiometric slabs in vacuum, at 0 K, with the film strained to the substrate. Indices are on the axes of each space group's standard setting. Each crystal was relaxed beforehand in r²SCAN+rVV10 in VASP. The learned potential PET-MAD ranked its faces and endings, and with D3 chose the arrangement, and but for magnetic metals and some other magnets set the film's thinning and inner displacements and each slab's far face, which DFT holds as they are. r²SCAN+rVV10 in our DFT code (PAW, 480 eV, dipole correction) relaxed up to 6 Å on each side of the interface, and the same atoms of each slab alone, for up to three pairs of endings. The values are those of the pair with the highest work of separation less the cost of its two cuts, which is the potential's less what the bare slabs gain in DFT.", "check_against_measurements": {"summary": "The works were compared with published values for 30 pairs. The 6 pairs of solid elements, whose values rest on estimated surface energies, were 0.27 J/m² off (root mean square), but the 24 of a metal on a carbide, nitride or boride, mostly measured as liquid drops and then raised by 28% (the median by which the solid metals' calculated surface energies exceed their liquids' measured surface tensions), were 1.3 J/m² too high on average, and their differences hardly beat predicting none (1.15 against 1.26 J/m²). The work functions of 41 faces, nearly all of elements, were 0.31 eV off, and 0.11 eV too low on average. Works between other compounds, and the distance, are unchecked. About a fifth of the library was added after this comparison: most of its magnets, ordered alloys and semimetals, every crystal of over 24 atoms, and those with Pr, Nd or a noble gas.", "properties": {"work of separation": {"bar": "missed, with an error in a change of 1.18 J/m², against a bar of 0.45 and 1.44 for predicting no change", "least_change_taken_as_resolved": "1.45 J/m²"}, "contact potential": {"bar": "missed, with an error in a change of 0.41 eV, against a bar of 0.30 and 0.82 for predicting no change", "least_change_taken_as_resolved": "0.45 eV"}}}, "warnings": ["Nothing tests how far the two crystals would react in time, or whether this interface could be grown. Other faces, endings or oxygen contents can give very different values."], "caution": "Some of these results are doubtful; see the notes after them.", "substrate": {"formula": "La", "space_group": "P6_3/mmc", "lattice_lengths_A": [3.75, 3.75, 11.956], "face": "(0001)", "cells_in_the_ending": 1, "outer_planes_before_relaxing": "La, La at 3.0 Å", "bare_work_function_eV": 3.39}, "film": {"formula": "NbC", "space_group": "Fm-3m", "lattice_lengths_A": [4.475, 4.475, 4.475], "face": "(100)", "cells_in_the_ending": 1, "outer_planes_before_relaxing": "NbC, NbC at 2.2 Å", "on_the_relaxed_bare_face": "each element's outermost atom lies at a depth of 0.0 Å for C and 0.2 Å for Nb", "note": "The lattice lengths are the unstrained crystal's, and the bare levels the strained film's.", "bare_work_function_eV": 3.73}, "fit": "6 cells of NbC(100) on 5 of La(0001), with [01-1] along [1-100], in 60.9 Å² and 92 atoms; the film is strained by +2.6% and −1.2% in the plane and +0.0% along its normal", "values": {"work_of_separation_J_per_m2": 2.6, "shortest_distance_across_A": 2.58, "contact_potential_eV": 0.34}, "standard_errors": {}, "definitions": {"work_of_separation_J_per_m2": "The energy to part the interface into two relaxed slabs, with the film still strained.", "shortest_distance_across_A": "The shortest distance between an atom of the substrate and one of the film.", "contact_potential_eV": "The film's work function less the substrate's, on the bare faces that join."}, "search": ["the learned potential PET-MAD, with D3's dispersion, relaxed 32 placings, and has a work of separation of 2.50 J/m² for this one", "La ends, before relaxing and in one cell of its face, in La, La at 3.0 Å", "NbC ends, before relaxing and in one cell of its face, in NbC, NbC at 2.2 Å"], "other_endings": [], "bonding": "shortest distance across 2.58 Å (C–La, the film's atom first); contacts within 1.17 times their covalent radii and 0.7 Å of both atoms' shortest: C–La 9.9 per nm² at 2.58–2.90 Å, Nb–La 6.6 per nm² at 3.21–3.32 Å", "structure": {"cell_A": [[0.0, 6.496, 0.0], [-9.376, -3.248, 0.0], [0.0, 0.0, 35.84]], "symbols": "La La La La La La La La La La La La La La La La La La La La Nb C Nb C Nb C Nb C Nb C Nb C Nb C Nb C Nb C Nb C Nb C Nb C Nb C Nb C Nb C Nb C Nb C Nb C Nb C Nb C Nb C Nb C Nb C Nb C Nb C Nb C Nb C Nb C Nb C Nb C Nb C Nb C Nb C Nb C Nb C Nb C", "substrate_atoms": 20, "positions_from_the_learned_potential_A": [[-7.5, 2.16, 6.72], [-7.49, -0.01, 9.49], [-7.19, 2.04, 12.58], [-0.54, 3.77, 15.33], [-3.75, 2.16, 6.72], [-3.74, -0.01, 9.49], [-3.45, 2.01, 12.53], [-6.09, 0.5, 15.27], [-5.62, -1.09, 6.72], [-5.61, 3.24, 9.49], [-5.32, -1.18, 12.35], [-8.45, -2.74, 15.24], [-9.37, -1.09, 6.72], [-9.36, 3.24, 9.49], [-9.08, -1.24, 12.39], [-2.55, 0.5, 15.23], [-1.87, 5.41, 6.72], [-1.86, 3.24, 9.49], [-1.54, 5.27, 12.46], [-4.66, 3.71, 15.34], [-5.63, 3.72, 28.91], [-4.06, 2.09, 29.12], [-4.06, 2.09, 26.8], [-5.63, 3.71, 26.85], [-5.63, 3.71, 24.6], [-4.07, 2.09, 24.6], [-4.08, 2.09, 22.32], [-5.63, 3.71, 22.37], [-5.61, 3.71, 20.14], [-4.07, 2.09, 20.13], [-4.06, 2.08, 18.06], [-5.62, 3.72, 17.8], [-5.63, 0.47, 28.91], [-4.06, -1.16, 29.12], [-4.06, -1.16, 26.8], [-5.63, 0.47, 26.85], [-5.63, 0.47, 24.6], [-4.07, -1.16, 24.6], [-4.08, -1.15, 22.32], [-5.64, 0.46, 22.37], [-5.64, 0.47, 20.14], [-4.07, -1.15, 20.12], [-4.07, -1.14, 18.05], [-5.63, 0.47, 17.83], [-8.75, -2.78, 28.91], [-7.19, 2.09, 29.12], [-7.19, 2.09, 26.8], [-8.75, -2.78, 26.85], [-8.76, -2.78, 24.6], [-7.19, 2.09, 24.6], [-7.19, 2.1, 22.32], [-8.76, -2.78, 22.37], [-8.75, -2.78, 20.14], [-7.19, 2.09, 20.11], [-7.19, 2.1, 18.04], [-8.75, -2.78, 17.82], [-8.75, 0.47, 28.91], [-7.19, -1.16, 29.12], [-7.19, -1.16, 26.8], [-8.75, 0.47, 26.85], [-8.76, 0.47, 24.6], [-7.19, -1.16, 24.6], [-7.19, -1.16, 22.32], [-8.75, 0.46, 22.36], [-8.77, 0.47, 20.13], [-7.19, -1.16, 20.11], [-7.18, -1.16, 18.04], [-8.75, 0.46, 17.76], [-2.5, 0.47, 28.91], [-0.94, 5.34, 29.12], [-0.94, 5.34, 26.8], [-2.5, 0.47, 26.85], [-2.5, 0.47, 24.6], [-0.94, 5.34, 24.6], [-0.94, 5.33, 22.32], [-2.5, 0.46, 22.37], [-2.5, 0.47, 20.14], [-0.95, 5.34, 20.13], [-0.95, 5.36, 18.05], [-2.5, 0.47, 17.81], [-2.5, 3.72, 28.91], [-0.94, 2.09, 29.12], [-0.94, 2.09, 26.8], [-2.5, 3.71, 26.85], [-2.5, 3.71, 24.6], [-0.94, 2.09, 24.6], [-0.94, 2.1, 22.32], [-2.51, 3.71, 22.36], [-2.5, 3.72, 20.16], [-0.94, 2.09, 20.12], [-0.93, 2.08, 18.05], [-2.5, 3.72, 17.67]], "relaxed_positions_A": [[-7.5, 2.16, 6.72], [-7.49, -0.01, 9.49], [-5.69, 1.26, 12.46], [1.89, 2.99, 15.58], [-3.75, 2.16, 6.72], [-3.74, -0.01, 9.49], [-1.97, 1.26, 12.43], [-3.89, -0.26, 15.58], [-5.62, -1.09, 6.72], [-5.61, 3.24, 9.49], [-3.89, -1.99, 12.47], [-6.18, -3.48, 15.6], [-9.37, -1.09, 6.72], [-9.36, 3.24, 9.49], [-7.64, -2.0, 12.42], [-0.39, -0.23, 15.58], [-1.87, 5.41, 6.72], [-1.86, 3.24, 9.49], [-0.09, 4.51, 12.45], [-2.17, 3.03, 15.6], [-3.7, 3.06, 29.23], [-2.14, 1.44, 29.44], [-2.14, 1.44, 27.11], [-3.7, 3.06, 27.17], [-3.7, 3.06, 24.92], [-2.14, 1.44, 24.92], [-2.14, 1.43, 22.67], [-3.7, 3.06, 22.7], [-3.71, 3.09, 20.48], [-2.14, 1.43, 20.46], [-2.14, 1.42, 18.38], [-3.7, 3.06, 18.02], [-3.7, -0.18, 29.23], [-2.14, -1.81, 29.44], [-2.14, -1.81, 27.11], [-3.7, -0.19, 27.17], [-3.7, -0.19, 24.92], [-2.14, -1.81, 24.92], [-2.15, -1.81, 22.67], [-3.71, -0.18, 22.71], [-3.69, -0.22, 20.49], [-2.14, -1.81, 20.46], [-2.14, -1.8, 18.37], [-3.7, -0.19, 18.17], [-6.83, -3.43, 29.23], [-5.26, 1.44, 29.44], [-5.26, 1.44, 27.11], [-6.83, -3.43, 27.17], [-6.83, -3.43, 24.92], [-5.27, 1.44, 24.92], [-5.28, 1.44, 22.67], [-6.83, -3.44, 22.71], [-6.83, -3.43, 20.47], [-5.26, 1.43, 20.45], [-5.24, 1.44, 18.36], [-6.82, -3.44, 18.15], [-6.83, -0.18, 29.23], [-5.26, -1.81, 29.44], [-5.26, -1.81, 27.11], [-6.83, -0.19, 27.17], [-6.83, -0.19, 24.92], [-5.27, -1.81, 24.92], [-5.26, -1.81, 22.67], [-6.83, -0.18, 22.71], [-6.83, -0.19, 20.47], [-5.28, -1.8, 20.45], [-5.27, -1.8, 18.36], [-6.83, -0.19, 18.14], [-0.58, -0.18, 29.23], [0.99, 4.69, 29.44], [0.99, 4.69, 27.11], [-0.58, -0.19, 27.17], [-0.58, -0.19, 24.92], [0.98, 4.69, 24.92], [0.98, 4.7, 22.67], [-0.58, -0.18, 22.71], [-0.57, -0.21, 20.49], [1.0, 4.68, 20.45], [0.99, 4.68, 18.36], [-0.58, -0.19, 18.16], [-0.58, 3.06, 29.23], [0.99, 1.44, 29.44], [0.99, 1.44, 27.11], [-0.58, 3.06, 27.17], [-0.58, 3.06, 24.92], [0.98, 1.44, 24.92], [1.0, 1.42, 22.67], [-0.58, 3.06, 22.7], [-0.6, 3.09, 20.48], [0.97, 1.44, 20.45], [0.96, 1.44, 18.36], [-0.58, 3.06, 18.02]], "largest_force_eV_per_A": 0.076}, "notes_on_the_results": {"warnings": ["Alone, the slab of La has rearranged, moving an atom of La by 2.2 Å. Its bare levels are that slab's, and the work is measured against it."]}, "run_times": ["structure search with the learned potential PET-MAD and D3 (92 atoms): 119 s on 16 vCPUs (AMD EPYC).", "r²SCAN+rVV10 relaxation of a slab in our DFT code (92 atoms): 2,780 s on 16 vCPUs (AMD EPYC).", "r²SCAN+rVV10 relaxation of a slab in our DFT code, 3 runs (20 to 92 atoms): 244 to 1,765 s each on 16 vCPUs (AMD EPYC).", "r²SCAN+rVV10 single point of a slab in our DFT code, 2 runs (20 to 92 atoms): 54 to 504 s each on 16 vCPUs (AMD EPYC).", "r²SCAN+rVV10 relaxation of a slab in our DFT code (72 atoms): 104 s on 16 vCPUs (AMD EPYC).", "r²SCAN+rVV10 single point of a slab in our DFT code (72 atoms): 49 s on 16 vCPUs (AMD EPYC)."]}